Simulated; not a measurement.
{"formula": "RbMnI3", "space_group": "P-1", "property": "relaxed structure and formation energy", "method": {"name": "r²SCAN+U+rVV10 (U = 1.7 eV on Mn)", "program": "our DFT code", "known_error": "On oxides and halides with a U in our tests, it missed measured formation enthalpies by 0.03 eV per atom and volumes by 2% on average. Its competing phases and elements may have used any of our builds. Put on one zero, their energies agreed within 0.13 meV per atom in nine of ten, but about one magnetic run in fifty ended in another state."}, "notes": ["A learned potential took the relaxation's first steps, and DFT finished it. No distortion of lower symmetry was looked for, except any that an order of spins or orbitals brings, so the crystal may be unstable against one.", "The values with spin–orbit coupling rest on a further run, with no atom moved and the spins started along c. All the others leave it out. In our tests on six compounds, our DFT code and VASP differed by 0.01 eV per atom on average in the coupling's effect on the formation energy.", "The hull is built from a list of measured and predicted phases of these elements, in the same method. Most of those were relaxed by a learned potential and then loosely by DFT, which in a few left the potential's cell as it was.", "The energies of the metals with a U, and of O₂, F₂ and Cl₂, each have a shift that is fitted to measured formation enthalpies.", "A label such as I1 counts that element's sites, in the structure's order.", "The formation energy is relative to bcc Rb, Mn's fitted energy and solid I₂.", "Its gap is called direct or indirect in the zone of the magnetic cell, which is twice as large as the crystal's primitive cell and folds its bands.", "In our tests on five chlorides and bromides, the gap in r²SCAN with a U was up to 1.5 eV too narrow.", "With spin–orbit coupling a gap in r²SCAN+U+rVV10 is usually too narrow, so it needn't be nearer the real one than the gap without.", "r²SCAN+U+rVV10 can choose the wrong magnetic order, or give one to a crystal that really has none."], "caution": "Some of these results are doubtful; see the notes after them.", "values": {"formation_energy_eV_per_atom": -1.155, "energy_above_hull_meV_per_atom": 43, "band_gap_eV": 3.71, "gap_is_direct": true, "least_direct_gap_eV": 3.71, "density_g_per_cm3": 3.97, "volume_Å3_per_atom": 43.64, "magnetic_order": "antiferromagnetic", "kind_of_order_is_decided_in_this_method": true, "net_moment_μB_per_formula_unit": 0.0, "formation_energy_with_spin_orbit_eV_per_atom": -1.139, "band_gap_with_spin_orbit_eV": 3.5, "dimensions_of_bonding": 3, "is_polar": false, "nearest_neighbours_Å": {"Mn–I": 2.65, "Rb–I": 3.63}, "neighbours": {"Rb": "7 I at 3.63 to 3.96 Å", "Mn": "4 I at 2.65 to 2.77 Å [MnI₄ tetrahedron, angles 101 to 118°]", "I1": "1 Mn at 2.65 Å and 2 Rb at 3.63 and 3.77 Å", "I2": "2 Mn at 2.75 and 2.77 Å (79° apart) and 2 Rb at 3.92 and 3.96 Å", "I3": "1 Mn at 2.69 Å and 3 Rb (1 at 3.71, 1 at 3.74 and 1 at 3.84 Å)"}, "shortest_distances_of_other_pairs_Å": {"Mn–Mn": 3.51}, "lowest_mixture_of_other_formulas": [{"formula": "Rb2MnI4", "space_group": "P2_1", "share_of_atoms": 0.7, "formation_energy_eV_per_atom": -1.347, "structure_is_by_analogy": true}, {"formula": "MnI2", "space_group": "P-3m1", "share_of_atoms": 0.3, "formation_energy_eV_per_atom": -0.848, "structure_is_from": "the Materials Project"}], "energy_above_that_mixture_meV_per_atom": 43}, "structure": {"cell": {"a": 7.409, "b": 7.565, "c": 8.497, "alpha": 78.05, "beta": 87.29, "gamma": 69.56}, "sites": [["Rb", "2i", 0.2157, 0.4974, 0.2579], ["Mn", "2i", 0.366, 0.1661, 0.834], ["I", "2i", 0.1892, 0.1189, 0.5899], ["I", "2i", 0.242, 0.0157, 0.1271], ["I", "2i", 0.273, 0.5479, 0.8126]], "relaxed_in": "r²SCAN+U+rVV10 (U = 1.7 eV on Mn)", "before_relaxation": {"source": "a calculated one from the Alexandria database", "space_group": "P-1", "cell": {"a": 7.881, "b": 8.313, "c": 9.062, "alpha": 70.76, "beta": 81.66, "gamma": 66.39}, "sites": [["Rb", "2i", 0.2292, 0.4657, 0.2478], ["Mn", "2i", 0.3561, 0.1856, 0.8468], ["I", "2i", 0.1775, 0.1558, 0.6375], ["I", "2i", 0.2696, 0.0178, 0.1514], ["I", "2i", 0.2797, 0.539, 0.8135]]}}, "notes_on_the_results": {"notes": ["The crystal's relaxation moved far from the starting structure.", "Through its 4 I, Mn shares an edge with 1 Mn. That count leaves out Rb.", "Another structure of this formula, one built by analogy in space group C2/m, lies 36 meV per atom below the crystal. That structure has a formation energy of −1.191 eV per atom and 38.7 Å³ per atom, and is listed with 20 atoms in its primitive cell. On its own mesh of k-points, that structure's gap is 3.4 eV in r²SCAN+U+rVV10 (a full calculation may find another magnetic order, and a gap that differs by about 1 eV).", "Occupations of the d shells' natural orbitals, out of 1 for each spin, with U = 1.7 eV on Mn: Mn, majority 1.00 × 4, 0.99 and minority 0.09, 0.08, 0.07, 0.04, 0.03.", "Its band edges weren't searched for again with spin–orbit coupling, so its gap with that may be too wide."]}, "run_times": {"relaxation_and_ground_state": ["The learned potential PET-OMat, first guess at the structure, which DFT may not use (10 atoms): 9 s on 4 vCPUs (AMD EPYC).", "Our DFT code, r²SCAN+U+rVV10 single point, 32 runs (spin-polarised): from 4 s (10 atoms, 3×3×3 k-mesh, light settings) to 33 s (20 atoms, 32 k-points, light settings) on 16 vCPUs, summing to 7.1 min.", "Our DFT code, r²SCAN+U+rVV10 relaxation, 8 runs (spin-polarised): from 10 s (10 atoms, 3×3×3 k-mesh, 2 steps) to 91 s (20 atoms, 12 k-points, 7 steps) on 16 vCPUs, summing to 4.5 min.", "Our DFT code, r²SCAN+U+rVV10 single point with band energies, 3 runs (20 atoms, spin-polarised): from 45 s (12 k-points, bands at 13 k-points) to 3.5 min (60 k-points, bands at 82 k-points) on 16 vCPUs (Intel Xeon), summing to 6.5 min.", "Our DFT code, r²SCAN+U+rVV10+SOC single point with band energies (20 atoms, 12 k-points, bands at 13 k-points): 87 s on 16 vCPUs (Intel Xeon).", "Together these used 5.2 vCPU-hours."]}}